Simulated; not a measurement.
{"formula": "CaCuSn2", "space_group": "P2_1/m", "property": "Mössbauer parameters", "of": {"nucleus": "119Sn"}, "method": {"name": "r²SCAN", "program": "dft", "known_error": "In our tests its isomer shifts missed 27 measured ones by 0.12 mm/s on average, and its splittings were typically a quarter off, and too large for tin(II)."}, "notes": ["The parameters are for atoms at rest. Velocities are for the γ ray of 23.87 keV. The splitting has the sign of eQVzz, for the excited level's tabulated quadrupole moment Q of −132 mb (Stone, IAEA, INDC(NDS)-0833, 2021). A site's number counts its element's sites in the structure's order.", "The isomer shift is against CaSnO₃ or SnO₂, from the density at the nucleus by a straight line that is fitted to the measured shifts of 27 sites. How well it ranks similar crystals hasn't been tested.", "Spin–orbit coupling is left out, which can move the gradients at and beside Sn. In our tests it moved some heavy elements' by next to nothing, and Bi's in Bi₂Se₃ by over half."], "structure": {"cell": {"a": 4.434, "b": 4.451, "c": 9.931, "beta": 102.56}, "sites": [["Ca", "2e", 0.1138, 0.25, 0.2156], ["Cu", "2e", 0.3277, 0.25, 0.6541], ["Sn", "2e", 0.4436, 0.25, 0.9133], ["Sn", "2e", 0.7503, 0.25, 0.4977]], "relaxed_in": "r²SCAN", "starting_structure": "a calculated one from the Alexandria database"}, "values": {"sites": {"Sn1": {"isomer_shift_mm_per_s": 1.88, "quadrupole_splitting_mm_per_s": -0.73, "Vzz_1e21_V_per_m2": 8.17, "asymmetry": 0.66, "Vzz_axis": "along b"}, "Sn2": {"isomer_shift_mm_per_s": 2.0, "quadrupole_splitting_mm_per_s": 1.35, "Vzz_1e21_V_per_m2": -16.2, "asymmetry": 0.04, "Vzz_axis": "at 57° to its shortest bond (to Cu)"}}, "mean_isomer_shift_mm_per_s": 1.94}, "ground_state": {"method": "r²SCAN", "program": "dft", "energy_above_hull_meV_per_atom": 20, "magnetic_order": "none"}, "notes_on_the_results": {"notes": ["By Löwdin's projections, Sn1's valence shell holds 1.40 s and 3.10 p electrons, of which the p orbital along the axis of Vzz holds 0.90 electrons, and the two across it 1.10 each on average; Sn2's valence shell holds 1.50 s and 3.04 p electrons, of which the p orbital along the axis of Vzz holds 1.23 electrons, and the two across it 0.90 each on average. These counts move charge from anions to cations, so they compare only between sites with like neighbours, and to about 0.03 electron. In our tests such counts followed large changes of a gradient, but not always those of about 10%. In a few test crystals an s electron was worth about +3.6 mm/s of shift, and a p electron −0.4."]}, "run_times": {"this_property": ["r²SCAN single point with electric field gradients, 2 runs (8 atoms): 17 s (1,008 k-points) and 42 s (2,100 k-points) on 16 vCPUs.", "r²SCAN single point (8 atoms, 480 k-points): 30 s on 16 vCPUs (AMD EPYC).", "Together these used 24 vCPU-minutes."]}}